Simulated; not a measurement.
{"formula": "InSe", "space_group": "Pmmn", "property": "lattice thermal conductivity", "of": {"temperature_K": 300}, "method": {"name": "the phonons' Boltzmann equation with three-phonon, four-phonon and isotope scattering but none by electrons, and wave-like tunnelling between branches, on forces from r²SCAN+rVV10", "program": "The DFT code, phono3py 4.13 and FourPhonon 1.3, with our own scripts for the force constants", "known_error": "In our tests near 300 K, some in PBEsol, crystals that were too anharmonic for this method or had imaginary modes came out at 0.3 to 4 times the measured value."}, "notes": ["An element's sites are numbered in the order in which the structure lists them.", "The supercells' electrons are smeared by 0.2 eV, which weakens any anomaly that comes from the Fermi surface.", "Wavevectors q are in the reciprocal axes of the conventional cell."], "caution": "Some of these results are doubtful; see the notes after them.", "values": {"conductivity_W_per_m_K": null}, "structure": {"origin_choice": 2, "cell": {"a": 4.088, "b": 14.727, "c": 5.464}, "sites": [["In", "2a", 0.25, 0.25, 0.2205], ["In", "4e", 0.25, 0.5467, 0.3324], ["Se", "2b", 0.25, 0.75, 0.4835], ["Se", "4e", 0.25, 0.1013, 0.9763]], "relaxed_in": "r²SCAN+rVV10", "starting_structure": "a calculated one from the Alexandria database"}, "ground_state": {"method": "r²SCAN+rVV10", "program": "dft", "energy_above_hull_meV_per_atom": 72, "magnetic_order": "none"}, "notes_on_the_results": {"notes": ["The conductivity isn't settled, since at 300 K the calculated widths of its phonons are on average 18.4% of their frequencies, counting none as over 100%, and we trust this perturbation theory only up to 8%. Without four-phonon scattering, whose calculated rates are unsure once they are so high, the mean width would be 10.3%. The fitted force constants give no imaginary phonon.", "The solution itself came to 0.51 W/(m K), as a mean over directions. That and the figures below may be far off, and count as no values. In our tests, crystals that were too anharmonic mostly came out at 0.4 to 0.9 times their measured conductivities, but CuI at 4 times. The force constants were fitted to the forces in 118 randomly displaced supercells, without the long-range forces of Born charges, which need a gap.", "By direction, the solution came to 0.74 W/(m K) along a, 0.45 along b and 0.33 along c.", "In r²SCAN+rVV10 the crystal has no gap, or one of under 0.1 eV. Heat that electrons carry, which is most of a good metal's, is left out, and so is their scattering of phonons. In our test, InAs, InSb and black phosphorus, whose calculated gaps are under 0.1 eV, came within 13% of their measured conductivities. Cu, TiC and θ-TaN came within 15% of the lattice's part in published calculations that have that scattering, but W was 4 times as high. Al was about 2 to 3.5 times as high as published even without it. TiN, HfN, TaC and NbC, which were checked for their high values, were 4 to 9 times as high as published lattice parts.", "The heat capacity is 1.46 MJ/(m³ K). In displacements as large as classical thermal motion's, the cubic forces are 23% of the harmonic ones. The strongest bonds set that figure, which says little of a loosely held atom. Over all the modes, most of which carry little heat, the phonons' widths are on average 18.4% of their frequencies, and would be 10.3% without four-phonon scattering. Four-phonon collisions make 30% of the scattering of those that carry the heat.", "Half of the heat is carried by phonons below 24 cm⁻¹, and nine tenths below 153, in a spectrum that reaches 238 and whose widest gap runs from 164 to 184. Half is carried by free paths of over 12 nm, in modes that hold 0.38% of the heat capacity. Half is carried by phonons that are faster than 1.5 km/s, and half by those that live longer than 5.8 ps. These medians follow whichever modes still carry the heat, so more scattering can raise them. Those figures are of the mean over directions. In the worst one, half of the heat is carried by modes that hold 0.10% of the heat capacity, and the carriers' velocities have a median component that way of 1.2 km/s, and their lifetimes a median of 9.1 ps. In the best, those are 1.0%, 1.3 km/s and 2.1 ps.", "By frequency, in steps of 25 cm⁻¹ from zero, the shares of the heat are 53, 14, 9, 5, 3, 6, 2, 2 and 5%, with 1% above 225. By branch, counted from the lowest at each wavevector, the first 6 carry 20, 12, 23, 3, 2 and 2%, and the other 30 together 37%.", "These are the 8 modes with the largest shares of the heat on this mesh of 825 wavevectors, each with its number of equivalent wavevectors, its frequency, speed and lifetime, and their joint share: branch 3 at q = (1/15, 0, 0), ×2, 20 cm⁻¹, 3.5 km/s, 48 ps, 10.8%; branch 1 at q = (0, 1/5, 0), ×2, 7 cm⁻¹, 1.6 km/s, 170 ps, 6.1%; branch 3 at q = (1/15, 1/5, 0), ×4, 24 cm⁻¹, 3.3 km/s, 11 ps, 3.5%; branch 3 at q = (0, 0, 1/11), ×2, 17 cm⁻¹, 3.0 km/s, 15 ps, 2.5%; branch 1 at q = (0, 1/5, 1/11), ×4, 11 cm⁻¹, 1.5 km/s, 33 ps, 2.2%; branch 2 at q = (1/15, 0, 0), ×2, 9 cm⁻¹, 1.7 km/s, 40 ps, 2.0%; branch 2 at q = (0, 1/5, 1/11), ×4, 11 cm⁻¹, 1.5 km/s, 26 ps, 1.8%; branch 1 at q = (1/15, 1/5, 1/11), ×8, 14 cm⁻¹, 1.4 km/s, 17 ps, 1.8%. The modes nearest Γ also stand for the longer waves that the mesh misses, so their shares, and those of the lowest frequencies, depend on the mesh. The four-phonon rates are sampled at random, so the lifetime and share of a mode that is scattered mostly that way can be far off.", "It would be 42% higher without four-phonon scattering, 1% higher with one isotope of each element, and the same by relaxation times. Tunnelling between modes gives 35% of it, or 0.18 W/(m K), which is left out of the shares of the heat above. Our own correction for the longest sound waves, which phono3py's mesh samples poorly, gives 11% of the conductivity. In grains of 100 nm, whose walls scatter every phonon, it is 0.43 W/(m K), or 84% as much. That includes 0.18 W/(m K) of tunnelling, which was calculated again with the walls' scattering added to the modes' widths. Of the heat in those grains, tunnelling aside, half is carried below 42 cm⁻¹ and nine tenths below 190, and the lowest three branches carry 44%. With tunnelling, the conductivity within such a grain is 0.63 W/(m K) along a, 0.37 along b and 0.29 along c. Tunnelling isn't calculated again for the mean values without four-phonon scattering and with one isotope of each element, but is held at 0.18 W/(m K).", "By the fitted force constants, the lowest optical mode at Γ is 28 cm⁻¹, moving the atoms mostly along a, with 67% of its kinetic energy on In (67% on In2) and 33% on Se (33% on Se2); and the lowest mode of the waves that double the cell, at q = (0, 1/2, 0), is 18 cm⁻¹, moving the atoms mostly along a, with 61% of its kinetic energy on In (45% on In2 and 17% on In1) and 39% on Se (28% on Se2 and 11% on Se1). Under 40 cm⁻¹ the fit can be off by tens of cm⁻¹, and can hide a weak instability. A mode can be low because its atoms are heavy, so these shares needn't show which atom is held most loosely.", "At 300 K its phonons are strongly damped. Heat then also shifts their frequencies, which is left out, and can change the value by a third or more.", "A separate calculation of its harmonic spectrum, by frozen waves, found no imaginary mode at its own wavevectors.", "The remaining notes are on the crystal's structure and ground state.", "The crystal lies 72 meV per atom above another structure of this formula, one from the Materials Project in space group R3m."]}, "run_times": {"this_property": ["Drawing of randomly displaced supercells: 1 s on 4 vCPUs (AMD EPYC).", "r²SCAN+rVV10 single point, 122 runs: from 13 s (36 atoms, 20 k-points) to 2.1 min (60 atoms, 18 k-points) on 16 vCPUs, summing to 80 min.", "phono3py and FourPhonon, phonon Boltzmann transport with three-phonon scattering and randomly sampled four-phonon processes, after a fit of force constants to given forces (12 atoms, 825 three-phonon q-points): 4.3 min on 16 vCPUs (Intel Xeon).", "Together these used 23 vCPU-hours."]}}